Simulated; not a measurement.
{"formula": "Zr4AgAu3", "space_group": "P4mm", "property": "optical response and colour of a metal", "method": {"name": "r²SCAN", "program": "dft", "known_error": "In our tests on 21 metals, its reflectance near 633 nm missed the measured one by 4 percentage points in the median, but by 19 to 28 in copper, TiN and AuAl₂, and in an earlier test by 38 in VN."}, "notes": ["The spectrum is that of independent particles, without local fields or spin–orbit coupling. The free electrons' damping isn't calculated, but taken as 0.1 eV. The transitions between bands are smeared by 0.1 eV, and their lifetimes, which would smooth peaks and dips, are left out.", "A reflectance is a flat surface's at normal incidence, and the colour is that of its mirror reflection in daylight. They and ε are means over polarisations. The film is free-standing and has that mean ε, and the sunlight is AM1.5G. The sphere is far smaller than the wavelength, and a value for a range is a mean over photon energy. The dip is the lowest clear local minimum from 390 to 750 nm, and its place is only rough.", "r²SCAN puts the filled d bands of Au too high, so any transitions from them begin too low, in a true metal by some tenths of an eV.", "The lowest plasmon is taken as the first energy at which ε₁ rises through zero with an ε₂ under 2, or under 5 if that zero is sharp. The strongest peak of energy loss can lie far higher. Over 8 eV ε₁ often grazes zero, so the plasmon can be many eV wide, and another zero could have counted. Its energy hasn't been tested against measurement."], "values": {"unscreened_plasma_energy_of_free_electrons_eV": 3.99, "least_unscreened_plasma_energy_over_polarisations_eV": 3.67, "polarisation_of_plasmon_and_onset": "across c", "lowest_plasmon_eV": 13.32, "interband_onset_eV": null, "reflectance_percent": {"450 nm": 61, "550 nm": 56, "633 nm": 51, "650 nm": 50}, "permittivity_at_633_nm": {"ε1": 11, "ε2": 23}, "dip_in_reflectance": {"wavelength_nm": 700, "reflectance_percent": 48}, "interband_ε2": {"0.5 eV": 9.0, "0.75 eV": 10, "1 eV": 25, "1.25 eV": 29, "1.5 eV": 25, "2 eV": 24, "3 eV": 14, "5 eV": 9.1}, "colour_CIELAB": {"L*": 79, "a*": -2, "b*": -3, "C*": 4}, "sunlight_absorbed_by_an_opaque_piece_percent": 45, "daylight_through_a_10_nm_film_percent": 17, "width_of_hyperbolic_range_eV": 0.0, "absorption_of_a_small_sphere_in_water_um2_per_um3": {"400 to 700 nm": 12, "700 to 1350 nm": 4.7}, "mean_interband_ε2_from_800_to_2500_nm": 20}, "structure": {"cell": {"a": 4.985, "c": 6.411}, "sites": [["Zr", "1a", 0, 0, 0], ["Zr", "1b", 0.5, 0.5, 0.0078], ["Zr", "2c", 0.5, 0, 0.7055], ["Ag", "1a", 0, 0, 0.4687], ["Au", "1b", 0.5, 0.5, 0.4819], ["Au", "2c", 0.5, 0, 0.2289]], "relaxed_in": "r²SCAN", "starting_structure": "a calculated one from the Open Quantum Materials Database"}, "ground_state": {"method": "r²SCAN", "program": "dft", "energy_above_hull_meV_per_atom": 0, "magnetic_order": "none"}, "notes_on_the_results": {"notes": ["The free electrons' plasma energy is 3.99 eV (4.1 across c and 3.7 along c). The plasmon is given for light polarised across c, where the crystal conducts best. That polarisation's ε₁ first rises through zero at 0.75 eV, but with an ε₂ of 17 that is too damped to count as a plasmon. The lowest zero that is sharp, or has little loss, is the plasmon at 13.32 eV.", "Up to 8 eV, the mean ε₂ of the transitions between bands has local peaks of 29 at 1.2 eV and 27 at 2.2 eV. For light polarised across c, the ε₂ of the transitions between bands is already over 1 at 0.3 eV, the lowest energy that is looked at, so no onset is given. A clear window, in which it stays under 1 just above the plasmon, is looked for only where the plasmon lies under 5 eV.", "At 633 nm, depending on the polarisation, it reflects 52% across c and 48% along c, a contrast of 4 points.", "The absorption of a small sphere of it in water has no strong, clear peak between 0.5 and 5 eV, but rises to 54 μm² per μm³ by 5 eV. The sphere's plasmon needs ε₁ near −3.5 and a small ε₂.", "From 3.81 eV to 4.30 eV, ε₁ is negative for one polarisation and positive for another, and that is the widest of several such stretches. But to count as hyperbolic it has to be larger in size than ε₂ in both, and no such range is 0.05 eV wide. Within that stretch it comes nearest at 3.94 eV, where ε is −1.7 + 9.3i across c and 1.5 + 8.0i along c."]}, "run_times": {"this_property": ["r²SCAN single point with independent-particle optics (8 atoms, 360 k-points, 67 empty bands, k·p interpolation between the k-points): 35 min on 4 vCPUs (AMD EPYC)."]}}